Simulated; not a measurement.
{"formula": "Ag2Mn3O8", "space_group": "C2/m", "property": "band gap", "method": {"name": "HSE06, without phonons or spin–orbit coupling", "program": "The DFT code, with its own PAW data", "known_error": "In our tests on 44 magnetic insulators of 3d metals, HSE06 missed the measured gap, mostly an edge of absorption, by 0.7 eV on average, and was usually too wide."}, "notes": ["HSE06 can hold up moments and open a false gap in a compound that is really a metal, as many with one d electron or a mixed valence are.", "The remaining notes are on the crystal's structure and ground state.", "r²SCAN+U can choose the wrong magnetic order, or give one to a crystal that really has none."], "caution": "The crystal's structure or ground state is in some doubt; see the notes after the results.", "values": {"band_gap_eV": 0.15, "gap_type": null, "least_direct_gap_eV": null, "sizes_of_the_largest_moments_within_atomic_spheres_μB": {"Mn": 2.84, "Ag": 0.42, "O": 0.23}}, "structure": {"cell": {"a": 10.881, "b": 5.775, "c": 4.945, "beta": 109.57}, "sites": [["Ag", "4i", 0.2809, 0, 0.8227], ["Mn", "2a", 0, 0, 0], ["Mn", "4h", 0, 0.258, 0.5], ["O", "4i", 0.0959, 0, 0.4029], ["O", "4i", 0.3973, 0, 0.5467], ["O", "8j", 0.103, 0.2218, 0.8901]], "relaxed_in": "r²SCAN+U (U = 1.7 eV on Mn)", "starting_structure": "a calculated one from the Alexandria database"}, "ground_state": {"method": "r²SCAN+U", "program": "dft", "energy_above_hull_meV_per_atom": 36, "band_gap_eV": 0.0, "magnetic_order": "ferrimagnetic"}, "notes_on_the_results": {"notes": ["By itself the majority spin has a gap of 0.15 eV, and the minority spin one of 3.47.", "The band edges were sought over the whole zone, but the least direct gap wasn't.", "HSE06's state is the lowest that the DFT code found in a search among other orbitals, spin states and valences, in the ground state's cell and magnetic order.", "It lies 0.6 meV per atom below the state that HSE06 reaches without a search, which has no gap.", "So the result hangs on a very small difference in energy.", "Its electrons have less symmetry than the structure, which wasn't relaxed in that state.", "A distortion would probably widen the gap.", "The search can miss a lower state, and doesn't try orders of the charges or orbitals that need a larger cell.", "The gap is from a k-mesh of 135 points, and changes by under 1% on one of 336.", "The remaining notes are on the crystal's structure and ground state.", "The crystal comes out as a metal with its U, which suits insulators: a U favours moments, and an order of charges or orbitals that would open a gap can be missed."]}, "run_times": {"this_property": ["HSE06 single point (13 atoms, 135 k-points, spin-polarised): 56 s on 16 vCPUs (Intel Xeon).", "HSE06 search for a lower state of the electrons (13 atoms, 135 k-points, spin-polarised): 14 min on 16 vCPUs (Intel Xeon).", "HSE06 single point with a search for the band edges (13 atoms, 135 k-points, spin-polarised): 76 s on 16 vCPUs (Intel Xeon).", "HSE06 single point with a search for the band edges, on a denser k-mesh (13 atoms, 336 k-points, spin-polarised): 3.5 min on 16 vCPUs (Intel Xeon).", "Together these used 5.4 vCPU-hours."]}}